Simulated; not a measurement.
{"formula": "ZnTe", "space_group": "F-43m", "property": "point defect", "of": {"defect": "interstitial Ta"}, "method": {"name": "r²SCAN+rVV10 supercell at one k-point, searched from several starting structures in PBEsol, corrected for its size, and set against HSE06's band edges, with the energies of the states that are stable or nearly so from a larger supercell of 128 atoms", "program": "VASP 6.6.1, with our DFT code for the band edges and the permittivity, and pydefect 0.10.1 for the correction", "known_error": "Twenty-nine levels of Ti to Cu, nearly all in tetrahedral semiconductors, were 0.2 eV from measured ones on average, but both in gaps of over 3.5 eV were 0.8 too high; formation energies were 0.5 eV off for Schottky and Frenkel pairs, nearly all in halides, and a like calculation of neutral oxygen vacancies was 0.8 eV off; those tests had no larger supercell and no 4d or 5d guest."}, "notes": ["Charges from +5 to −1 were calculated, in a supercell of 54 atoms whose images lie 12.9 Å apart. There, at one mean-value k-point, away from Γ, VASP relaxed 25 defect structures with PBEsol, and then, with r²SCAN+rVV10, the best at each charge that the defect held. A relaxation stops, often at its first step in the second functional, once it is predicted to gain under 4 meV more in the first or 8 meV in the second, and that gain is counted. One that runs out of steps may have up to 50 meV left. The size correction (after Kumagai and Oba) uses a static permittivity of 10.3.", "Where Ta has a partly filled d or f shell, its levels are less sure, since r²SCAN misplaces such a shell.", "Spin–orbit coupling is left out, though it is strong in the 5d shell of Ta, so any level or spin that involves that shell is less sure.", "The remaining notes are on the crystal's structure and ground state.", "The gap in r²SCAN+rVV10 is typically 20 to 30% too narrow, by our tests.", "With spin–orbit coupling a gap in r²SCAN+rVV10 is usually too narrow, so it needn't be nearer the real one than the gap without."], "caution": "Some of these results are doubtful; see the notes after them.", "values": {"host_band_gap_eV": 2.32, "stable_charges": [2, 1, 0, -1], "transition_levels": [{"charges": "+2/+1", "above_valence_band_eV": 1.25, "below_conduction_band_eV": 1.07}, {"charges": "+1/0", "above_valence_band_eV": 1.75, "below_conduction_band_eV": 0.57}, {"charges": "0/-1", "above_valence_band_eV": 2.22, "below_conduction_band_eV": 0.1}], "formation_energy_with_fermi_level_at_valence_band_top_eV": {"+4": 2.8, "+3": 1.99, "+2": 1.86, "+1": 3.12, "0": 4.87, "-1": 7.09}, "formation_energy_with_fermi_level_in_mid_gap_eV": 4.18, "growth_for_these_energies": {"favours_the_defect": "most", "chemical_potentials_from_elements_at_0_K_eV": {"Ta": -0.01}, "in_equilibrium_with": ["solid Ta₂₁Te₁₃ from the Materials Project", "solid Ta₄Zn₃ from Alexandria"]}, "unpaired_electrons": {"+2": 3, "+1": 2, "0": 1, "-1": 0}, "capture_of_a_carrier": {"charge_before": 1, "captures": "hole", "zero_phonon_line_eV": 1.25, "relaxation_energy_eV": 0.25, "mean_phonon_energy_meV": 17, "huang_rhys_factor": 14.9, "classical_barrier_to_nonradiative_capture_eV": 1.0, "emission_peak_if_radiative_eV": 1.0, "emission_width_at_300_K_eV": 0.27}}, "structure": {"cell": {"a": 6.082}, "sites": [["Zn", "4a", 0, 0, 0], ["Te", "4c", 0.25, 0.25, 0.25]], "relaxed_in": "r²SCAN+rVV10", "starting_structure": "a measured one from the Crystallography Open Database"}, "ground_state": {"method": "r²SCAN+rVV10", "program": "our DFT code", "energy_above_hull_meV_per_atom": 0, "magnetic_order": "none"}, "notes_on_the_results": {"notes": ["Aligned by the mean electrostatic potential, HSE06's valence-band top lies 0.26 eV below r²SCAN+rVV10's, and its conduction-band bottom 0.22 eV above r²SCAN+rVV10's, whose gap is 1.84 eV with the supercell's settings. These values leave out spin–orbit coupling, which narrows the ground state's gap by 0.28 eV. Unless it is said below, a deep level stays put while those edges move, so its depth changes by that edge's shift.", "With r²SCAN+rVV10, VASP also relaxed the states that are stable or nearly so in a larger supercell, of 128 atoms whose images lie 17.2 Å apart, and corrected them likewise. That changed their energies by −0.07 eV at +3, −0.02 eV at +2, +0.02 eV at +1, +0.03 eV at 0 and −0.04 eV at −1. The results include those changes, while the structures, the relaxation that follows a capture and any other state's energy are the first cell's. Counting from the valence-band top, the first cell alone gave (+2/+1) at 1.22 eV; (+1/0) at 1.74 eV; (0/−1) at 2.28 eV.", "At a charge of +2, with three unpaired electrons and 82% of the atoms' spin on one Ta, it has 4 Zn at 2.81 Å and 6 Te at 3.04 Å. At a charge of +1, with two unpaired electrons and 80% of the atoms' spin on one Ta, it has 4 Zn at 2.65 to 2.85 Å and 6 Te at 3.02 to 3.15 Å. At a charge of 0, with one unpaired electron and 78% of the atoms' spin on one Ta, it has 4 Zn at 2.62 to 2.84 Å and 6 Te at 3.00 to 3.13 Å. At a charge of −1, it has 4 Zn at 2.64 to 2.71 Å and 6 Te at 3.09 to 3.12 Å.", "At a charge of +1 the defect can capture a hole from the valence-band top, which frees 1.25 eV. The atoms then move, by 3.3 amu^½ Å in mass-weighted distance, and give 0.25 eV to phonons, so the emission peaks at 1.00 eV. Of that relaxation, 0.09 eV is the correction for the cell's size, mostly for the ions' polarisation beyond it. The motion and its forces are only those within the cell. By the forces that set off that motion, the phonons' mean energy is 17 meV, and so the Huang–Rhys factor is 15. That makes the band 0.15 eV wide at half its height in the cold, and 0.27 eV at 300 K. The two states' parabolas cross 1.0 eV up, which is the classical barrier to capture without light. Any error in HSE06's gap passes into these energies. Stiff modes rule the phonons' mean energy, so the Huang–Rhys factor is a lower bound. This isn't the light of a transition within Ta's own d or f shells, which wasn't calculated. In our tests in GaN, this method's emission peaks were 0.15 to 0.9 eV too low.", "With the Fermi level at the valence-band top, the formation energy is 3.56 eV at a charge of +5. By these runs that charge is never stable, and in a larger cell the defect may not keep it.", "The size correction reaches 2.9 eV in the first supercell, so the energy at a charge of +4 and +3 is less sure. The level (0/−1) lies inside r²SCAN's own conduction band, and would leave the gap if it moved with that edge to HSE06's. The level (0/−1) lies so near the conduction-band bottom that the charge −1 may not be stable. Each charge's spin was chosen at a k-point that splits degenerate levels, and in PBEsol unless another came close there, so a higher one may be the true one. Only its likeliest places were calculated, so a lower one may have been missed. Only the nearest neighbours are listed, so longer bonds may be left out.", "The functionals r²SCAN+rVV10, HSE06 and DD-RSH-CAM agree that this defect can turn positive (a donor level), but not on whether it can also turn negative (an acceptor level): in r²SCAN+rVV10 and DD-RSH-CAM it is stable at a charge of +2, +1, 0 and −1; in HSE06 at +2, +1 and 0. A level counts here however deep it is, and needn't dope the crystal. Of the levels that can be compared, (+1/0) differs most: r²SCAN+rVV10, HSE06 and DD-RSH-CAM put it 75%, 83% and 79% of the way up their gaps, and differ by 8% of the gap. These results aren't independent: each hybrid starts from r²SCAN+rVV10's structures and spins and tries no other charge, and r²SCAN+rVV10 takes HSE06's band edges.", "Across a series of dopants between the atoms in this crystal, r²SCAN+rVV10 and HSE06 mostly agree on the trend of the levels that both give as values. Among 5 dopants, 12 pairs of those levels have the same charges and lie at least 5% of the gap apart in some functional, and both put 11 of these pairs in the same order. That leaves out any level that one of them doesn't settle, on which they may agree less. DD-RSH-CAM has too few of those levels to be compared."]}, "run_times": {"this_property": ["Our DFT code, r²SCAN single point, 2 runs (2 atoms): 4 s (6×6×6 k-mesh) and 5 s (9×9×9 k-mesh) on 4 vCPUs (AMD EPYC).", "Our DFT code, r²SCAN single point with band energies, 3 runs (2 atoms): from 3 s (6×6×6 k-mesh, bands at 9 k-points) to 4 s (6×6×6 k-mesh, bands at 45 k-points) on 4 vCPUs (AMD EPYC), summing to 10 s.", "Our DFT code, HSE06 single point with band energies (2 atoms, 6×6×6 k-mesh, bands at 3 k-points): 14 s on 16 vCPUs (AMD EPYC).", "Our DFT code, r²SCAN DFPT Γ-point phonons, permittivity and Born charges with their ground state (2 atoms, 7×7×7 k-mesh, further k-points of its own for the field's response): 13 s on 4 vCPUs (AMD EPYC).", "pydefect, finite-size charge corrections, 36 runs: 1 to 3 s each on 4 vCPUs (AMD EPYC), summing to 83 s.", "Its runs, timed or not, include those on the perfect crystal, and any on an element, but not those behind its hull of competing phases."]}}